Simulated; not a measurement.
{"formula": "Y6Co2Zn", "space_group": "Immm", "property": "surface energy and work function", "of": {"face": "(0 1 1)", "terminations": ["Zn, with Y at 0.49 Å beneath it as cut", "Y, with Co at 0.33 Å beneath it as cut"]}, "method": {"name": "r²SCAN on a slab", "program": "dft", "known_error": "In our r²SCAN tests on four faces of Fe and Ni, work functions were 0.25 to 1.0 eV too low, and Fe's mean surface energy matched measurement; other magnets' are untested."}, "notes": ["The slab was started in the crystal's magnetic order, and no other was tried at the face.", "The surface stress is rough: in our test on one face of a metal, it went from 0.8 to 1.9 N/m with the mesh and the thickness.", "The moments are sizes, for each element's outermost atoms, however deep those lie. Each is within a sphere whose radius is about 0.4 of its atom's shortest bond, so a change in that bond at the face changes the value by that alone.", "The cut breaks 21.6 Y–Y (3.47 to 3.62 Å), 9.3 Y–Co (2.84 to 3.29 Å), 9.3 Y–Zn (3.32 to 3.66 Å) and 1.5 Co–Co (2.27 Å) bonds per nm², for the two new faces together.", "The slab's two sides differ, so its energy and stress are their means, and any pair of numbers is in the order of the terminations.", "The slab is bare and stoichiometric. A learned potential (PET-OMat) chose its cut and starting positions, from which r²SCAN relaxed it, with its middle held. A reconstruction may have been missed, and no other thickness was tried.", "The remaining notes are on the crystal's structure and ground state.", "r²SCAN puts the magnetic metals Cr, Fe and Co too low in energy beside many of their compounds, so one that has been made can seem unstable, most of all where that element is among its competing phases.", "r²SCAN can give a metal moments that are too large, or that the real one lacks, and can choose the wrong order."], "caution": "The crystal's structure or ground state is in some doubt; see the notes after the results.", "structure": {"cell": {"a": 9.391, "b": 9.601, "c": 9.925}, "sites": [["Y", "8l", 0, 0.2986, 0.2279], ["Y", "8m", 0.2019, 0, 0.1802], ["Y", "8n", 0.285, 0.3177, 0], ["Co", "4g", 0, 0.1184, 0], ["Co", "4i", 0, 0, 0.3911], ["Zn", "2b", 0, 0.5, 0.5], ["Zn", "2d", 0.5, 0, 0.5]], "relaxed_in": "r²SCAN", "starting_structure": "a calculated one from the Open Quantum Materials Database", "slab": {"atoms": 72, "thickness_A": 13.8, "surface_cell": {"a": 9.39, "b": 13.81, "gamma": 90.0}}}, "values": {"mean_surface_energy_J_per_m2": 1.11, "work_function_eV": [3.1, 3.0], "mean_tensile_surface_stress_averaged_over_directions_N_per_m": 0.9, "outer_atoms_move_out_from_slab_middle_A": [{"Zn": -0.57}, {"Y": 0.08}], "moment_within_spheres_of_topmost_atoms_μB": [{"Co": 0.76}, {"Co": 0.63}], "their_moment_within_spheres_in_the_crystal_μB": [{"Co": 1.13}, {"Co": 1.13}]}, "ground_state": {"method": "r²SCAN", "program": "dft", "energy_above_hull_meV_per_atom": 20, "magnetic_order": "antiferromagnetic", "kind_of_order_is_decided_in_this_method": false}, "notes_on_the_results": {"notes": ["Another cut of this face gives 1.11 J/m².", "The remaining notes are on the crystal's structure and ground state.", "The magnetic order is undecided, since the lowest states are too close to rank with confidence."]}, "run_times": {"this_property": ["The learned potential PET-OMat, first guess at the structure, which DFT may not use (36 atoms): 8 s on 4 vCPUs (Intel Xeon).", "The learned potential PET-OMat, screening and relaxations of candidate slabs, 4 runs: from 79 s (at most 96 atoms, 1 face) to 5.8 min (at most 112 atoms, 3 faces) on 16 vCPUs (AMD EPYC), summing to 12 min.", "r²SCAN relaxation in a fixed cell, 6 runs (72 atoms, spin-polarised, cell with vacuum): from 16 min (12 k-points, 7 steps) to 21 min (12 k-points, 6 steps) on 16 vCPUs (AMD EPYC), summing to 1.8 h.", "r²SCAN single point, 8 runs (spin-polarised): from 2.7 min (36 atoms, 240 k-points) to 17 min (72 atoms, 24 k-points, cell with vacuum) on 16 vCPUs (AMD EPYC), summing to 81 min.", "Together these used 54 vCPU-hours.", "These runs were for 5 cuts of its faces together."]}}